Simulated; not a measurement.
{"formula": "Nd3NiGaS7", "space_group": "P6_3", "property": "surface energy and band edges", "of": {"face": "(1 1 -2 1)", "terminations": ["S, with S at 0.55 Å and NiS at 0.79 Å beneath it as cut", "S, with S at 0.47 Å and Nd at 0.98 Å beneath it as cut"]}, "method": {"name": "r²SCAN on a slab", "program": "our DFT code"}, "notes": ["The cut isn't flat, but goes round some atoms.", "The cut breaks 9.6 Nd–S (2.84 to 3.09 Å), 2.2 Ni–S (2.45 to 2.53 Å) and 0.7 Ga–S (2.27 Å) bonds per nm², for the two new faces together.", "The slab's two sides differ, so its energy and stress are their means, and any pair of numbers is in the order of the terminations.", "The slab is bare and stoichiometric. A learned potential (PET-OMat) chose its cut.", "The remaining notes are on the crystal's structure and ground state.", "Nd is calculated as trivalent, with its 4f electrons held in the core, so their moment and levels are left out. Its PAW file is pslibrary's, regenerated with an added f projector that was set by agreement with VASP.", "r²SCAN can choose the wrong magnetic order, or give one to a crystal that really has none."], "caution": "Some of these results are doubtful; see the notes after them.", "values": {"mean_surface_energy_J_per_m2": null, "ionisation_energy_eV": null, "electron_affinity_eV": null}, "structure": {"cell": {"a": 9.881, "c": 6.208}, "sites": [["Nd", "6c", 0.1554, 0.3757, 0], ["Ni", "2a", 0, 0, 0.3222], ["Ga", "2b", "1/3", "2/3", 0.4235], ["S", "2b", "1/3", "2/3", 0.7846], ["S", "6c", 0.0915, 0.5686, 0.2765], ["S", "6c", 0.0962, 0.2265, 0.5836]], "relaxed_in": "r²SCAN", "starting_structure": "a calculated one from the Materials Project", "slab": {"atoms": 120, "thickness_A": 19.3, "surface_cell": {"a": 11.67, "b": 11.67, "gamma": 94.3}}}, "ground_state": {"method": "r²SCAN", "program": "our DFT code", "energy_above_hull_meV_per_atom": 0, "magnetic_order_without_4f_moments": "antiferromagnetic"}, "notes_on_the_results": {"notes": ["Those differ slightly, which adds to the error of any difference between the runs, and can by itself fail a check.", "As cut, the slab has an electric field inside, from a polar cut or from charge that passes between its sides, and it wasn't relaxed. Another termination of this face needn't have one. Such a field tilts a slab's levels, and makes its energy depend on its thickness. So its figures are unreliable, and none is given as a value.", "The remaining notes are on the crystal's structure and ground state.", "Without a U, the gap in r²SCAN of a compound with moments on an open d shell can be several times too narrow."], "on_the_method": {"known_error": "None applies, since it gives no value."}}, "run_times": {"this_property": ["The learned potential PET-OMat, first guess at the structure, which DFT may not use (24 atoms): 11 s on 4 vCPUs (AMD EPYC).", "The learned potential PET-OMat, screening and relaxations of candidate slabs, 5 runs: from 62 s (at most 96 atoms, 1 face) to 4.8 min (at most 96 atoms, 12 faces) on 16 vCPUs, summing to 11 min.", "Our DFT code, r²SCAN relaxation in a fixed cell, 5 runs (spin-polarised, cell with vacuum): from 67 s (48 atoms, 6 k-points, 7 steps) to 4.7 min (72 atoms, 12 k-points, 6 steps) on 16 vCPUs (AMD EPYC), summing to 13 min.", "Our DFT code, r²SCAN single point, 25 runs (spin-polarised): from 20 s (24 atoms, 36 k-points) to 25 min (96 atoms, 30 k-points, cell with vacuum) on 16 vCPUs (AMD EPYC), summing to 94 min.", "Our DFT code, r²SCAN single point (120 atoms, 25 k-points, spin-polarised, cell with vacuum): 20 min on 32 vCPUs (AMD EPYC).", "Our DFT code, r²SCAN single point with band energies, 4 runs (spin-polarised): from 23 s (24 atoms, 36 k-points, bands at 1 k-point) to 6.2 min (72 atoms, 12 k-points, bands at 17 k-points, cell with vacuum) on 16 vCPUs (AMD EPYC), summing to 17 min.", "Our DFT code, HSE06 single point with band energies (24 atoms, 36 k-points, bands at 2 k-points, spin-polarised): 9.3 min on 32 vCPUs (AMD EPYC).", "Our DFT code, HSE06 single point, unfinished, 2 runs (48 atoms, spin-polarised, cell with vacuum): 6.0 h (6 k-points) and 6.0 h (4 k-points) on 16 vCPUs (AMD EPYC).", "Our DFT code, HSE06 single point, unfinished (48 atoms, 9 k-points, spin-polarised, cell with vacuum): 5.0 h on 32 vCPUs (AMD EPYC).", "Our DFT code, r²SCAN single point, 2 runs (72 atoms, spin-polarised, cell with vacuum): 7.9 min (9 k-points) and 21 min (36 k-points) on 16 vCPUs (AMD EPYC).", "Our DFT code, r²SCAN relaxation in a fixed cell, 2 runs (spin-polarised, cell with vacuum, 6 steps): 5.9 min (48 atoms, 4 k-points) and 22 min (72 atoms, 9 k-points) on 16 vCPUs (AMD EPYC).", "Together these used 419 vCPU-hours.", "These runs were for 8 cuts of its faces together."]}}